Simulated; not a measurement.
{"formula": "Rb2PbSnCl6", "space_group": "P2_1/c", "property": "effective masses", "method": {"name": "r²SCAN+rVV10 without spin–orbit coupling or phonons, as the bare bands' conductivity masses, averaged over each edge's carriers at 300 K", "program": "The DFT code and BoltzTraP2 26.3.1", "known_error": "Without spin–orbit coupling, masses in compounds of Tl, Pb, Bi, Po or At can be far off, and in our tests on two lead chalcogenides were about four times the measured ones or more."}, "notes": ["A carrier's mass is the harmonic mean over directions.", "The distance to the next band is the least at one k-point, among the states within 0.1 eV of the edge.", "Spin–orbit coupling on its heavy atoms can change the masses markedly.", "The remaining notes are on the crystal's structure and ground state.", "Without spin–orbit coupling, the gap in r²SCAN+rVV10 of a halide of Tl or Pb is typically about 10% too narrow.", "With spin–orbit coupling a gap in r²SCAN+rVV10 is usually too narrow, so it needn't be nearer the real one than the gap without."], "values": {"electron_mass_mₑ": 0.5, "electron_masses_by_direction_mₑ": {"along a": 0.33, "along b": 0.4, "normal to the ab plane": 2.1}, "electron_density_of_states_mass_mₑ": 0.62, "effective_density_of_conduction_states_at_300_K_per_cm3": 1.2e+19, "conduction_bottom_at": "Γ", "distance_to_the_next_conduction_band_eV": 0.12, "hole_mass_mₑ": 0.33, "hole_masses_by_direction_mₑ": {"at 2° from the normal to the ab plane": 0.3, "at 2° from a": 0.34, "along b": 0.35}, "hole_density_of_states_mass_mₑ": 0.32, "effective_density_of_valence_states_at_300_K_per_cm3": 4.5e+18, "valence_top_at": "Γ", "distance_to_the_next_valence_band_eV": 0.6}, "structure": {"cell": {"a": 7.365, "b": 7.983, "c": 13.099, "beta": 124.07}, "sites": [["Rb", "4e", 0.28, 0.0811, 0.7503], ["Pb", "2a", 0, 0, 0], ["Sn", "2d", 0.5, 0, 0.5], ["Cl", "4e", 0.1502, 0.0271, 0.2529], ["Cl", "4e", 0.2393, 0.6923, 0.0512], ["Cl", "4e", 0.3691, 0.1971, 0.0519]], "relaxed_in": "r²SCAN+rVV10", "starting_structure": "a calculated one from the Alexandria database"}, "ground_state": {"method": "r²SCAN+rVV10", "program": "dft", "energy_above_hull_meV_per_atom": 32, "magnetic_order": "none"}, "run_times": {"this_property": ["r²SCAN+rVV10 single point with band energies, 6 runs (20 atoms, 18 k-points): from 8 s (bands at 32 k-points) to 37 s (bands at 320 k-points) on 16 vCPUs (AMD EPYC), summing to 2.2 min.", "BoltzTraP2, band interpolation and Boltzmann transport (20 atoms, 5 bands, 643 irreducible k-points): 17 s on 4 vCPUs (AMD EPYC).", "Together these used 36 vCPU-minutes."]}}